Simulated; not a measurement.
{"formula": "La6AlSi2", "space_group": "Immm", "property": "orbital make-up of the electronic states", "method": {"name": "r²SCAN, with Löwdin's projections of the states", "program": "our DFT code", "known_error": "In our tests on 61 crystals, our DFT code and VASP agreed within 0.05 eV on a centre and 1 point on a share nine times in ten, but another choice of orbitals often changes a share by 10 to 60% of itself, and typically moves a centre by 0.1 eV, or by 0.3 for an early metal's d and 0.7 for a metal's p."}, "notes": ["Our DFT code projects the states on free atoms' orbitals, made orthogonal by Löwdin's method, and our own script averages over energy, so counts and shares are approximate.", "A shell's centre is the mean energy of the middle 80% of its filled states, over all its element's atoms, and its marks are the means around their 10% and 90% points. Its count includes its share of the bonds, so a formally empty shell has one too.", "Energies are from the Fermi level, and states are counted down to −12 eV, or −17 for La 5d, Al 3p and Si 3p. A shell may have gaps between its marks, so its centre is a mean and needn't be a level. Weight in a distant band can pull a mark far out, and the centre too.", "Densities of states are of both spins, and are converged to about 5%, except beside narrow peaks and in dips. Those at the Fermi level are averaged over about 0.1 eV, so beside a steep edge they take in its tail.", "The rest of the states lies in shells that aren't named, such as most elements' outer s, or in no orbital, as between the atoms. Most metals' empty p shells aren't projected on, so their neighbours' counts and shares take in part of that weight.", "The d shell of La is wide enough to take in part of the neighbours' states, so its weight in the filled states and at the Fermi level can be too high.", "The f shell of La is empty in the free atom, so its count is mixed in from other states, and its weight in the filled states and at the Fermi level depends much on the projection."], "structure": {"cell": {"a": 9.986, "b": 10.416, "c": 10.643}, "sites": [["La", "8l", 0, 0.2012, 0.2436], ["La", "8m", 0.2892, 0, 0.3223], ["La", "8n", 0.268, 0.1792, 0], ["Al", "2a", 0, 0, 0], ["Al", "2c", 0.5, 0.5, 0], ["Si", "4g", 0, 0.3777, 0], ["Si", "4j", 0.5, 0, 0.1112]], "relaxed_in": "r²SCAN", "starting_structure": "a calculated one from the Alexandria database"}, "values": {"filled_shells": {"La 5d": {"electrons_per_atom": 2.2, "centre_eV": -1.35, "lower_mark_eV": -4.2, "upper_mark_eV": -0.3}, "La 4f": {"electrons_per_atom": 0.1, "centre_eV": -1.06, "lower_mark_eV": -3.2, "upper_mark_eV": -0.2}, "Al 3p": {"electrons_per_atom": 2.2, "centre_eV": -1.13, "lower_mark_eV": -2.2, "upper_mark_eV": -0.5}, "Si 3p": {"electrons_per_atom": 2.8, "centre_eV": -2.14, "lower_mark_eV": -4.2, "upper_mark_eV": -0.8}}, "states_at_the_fermi_level_per_eV_per_atom": 0.8, "mean_states_per_eV_per_atom_in_ranges_from_the_fermi_level": {"−1.5 to 0 eV": 0.95, "−0.3 to 0 eV": 0.76, "0 to 0.3 eV": 0.99, "0 to 1.5 eV": 1.25}, "shares_at_the_fermi_level_percent": {"La 5d": 78, "La 4f": 7, "Si 3p": 4, "Al 3p": 3, "the rest": 8}, "states_at_the_fermi_level_per_eV_per_atom_of_its_element": {"La 5d": 0.93, "La 4f": 0.078, "Al 3p": 0.24, "Si 3p": 0.15}}, "ground_state": {"method": "r²SCAN", "program": "our DFT code", "energy_above_hull_meV_per_atom": 20, "magnetic_order": "none"}, "notes_on_the_results": {"notes": ["Within 1.5 eV of the Fermi level the density of states, per eV and atom and averaged over about 0.1 eV, is highest (2.07) at the upper end of that range. Within 1.5 eV of the Fermi level it is lowest (0.71) at −0.10 eV."]}, "run_times": {"this_property": ["Our DFT code, r²SCAN single point with density of states (18 atoms, 5×5×5 k-mesh, 9×9×9 k-mesh for the density of states): 89 s on 16 vCPUs (AMD EPYC)."]}}